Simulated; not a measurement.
{"formula": "Sr5Cd4In", "space_group": "P4/mmm", "property": "optical response and colour of a metal", "method": {"name": "r²SCAN", "program": "dft", "known_error": "In our tests on 21 metals, its reflectance near 633 nm missed the measured one by 4 percentage points in the median, but by 19 to 28 in copper, TiN and AuAl₂, and in an earlier test by 38 in VN."}, "notes": ["The spectrum is that of independent particles, without local fields or spin–orbit coupling. The free electrons' damping isn't calculated, but taken as 0.1 eV. The transitions between bands are smeared by 0.1 eV, and their lifetimes, which would smooth peaks and dips, are left out.", "A reflectance is a flat surface's at normal incidence, and the colour is that of its mirror reflection in daylight. They and ε are means over polarisations. The film is free-standing and has that mean ε, and the sunlight is AM1.5G. The sphere is far smaller than the wavelength, and a value for a range is a mean over photon energy. The dip is the lowest clear local minimum from 390 to 750 nm, and its place is only rough.", "The lowest plasmon is taken as the first energy at which ε₁ rises through zero with an ε₂ under 2, or under 5 if that zero is sharp. The strongest peak of energy loss can lie far higher. Over 8 eV ε₁ often grazes zero, so the plasmon can be many eV wide, and another zero could have counted. Its energy hasn't been tested against measurement."], "structure": {"cell": {"a": 4.036, "c": 20.304}, "sites": [["Sr", "1a", 0, 0, 0], ["Sr", "2g", 0, 0, 0.2], ["Sr", "2g", 0, 0, 0.3995], ["Cd", "2h", 0.5, 0.5, 0.0989], ["Cd", "2h", 0.5, 0.5, 0.3002], ["In", "1d", 0.5, 0.5, 0.5]], "relaxed_in": "r²SCAN", "starting_structure": "a calculated one, made by putting other elements into a structure from the Materials Project or the Crystallography Open Database and relaxing it with the learned potential PET-OMat"}, "values": {"unscreened_plasma_energy_of_free_electrons_eV": 4.72, "least_unscreened_plasma_energy_over_polarisations_eV": 4.33, "polarisation_of_plasmon_and_onset": "across c", "lowest_plasmon_eV": 8.68, "interband_onset_eV": null, "reflectance_percent": {"450 nm": 60, "550 nm": 60, "633 nm": 58, "650 nm": 57}, "permittivity_at_633_nm": {"ε1": -6.1, "ε2": 13}, "dip_in_reflectance": {"wavelength_nm": 710, "reflectance_percent": 54}, "interband_ε2": {"0.5 eV": 67, "0.75 eV": 27, "1 eV": 13, "1.25 eV": 9.4, "1.5 eV": 8.6, "2 eV": 12, "3 eV": 4.5, "5 eV": 3.5}, "plasmonic_quality_−ε1/ε2_at_633_nm": 0.48, "colour_CIELAB": {"L*": 82, "a*": -2, "b*": 1, "C*": 3}, "sunlight_absorbed_by_an_opaque_piece_percent": 33, "daylight_through_a_10_nm_film_percent": 38, "width_of_hyperbolic_range_eV": 0.0, "absorption_of_a_small_sphere_in_water_um2_per_um3": {"400 to 700 nm": 37, "700 to 1350 nm": 8.6}, "mean_interband_ε2_from_800_to_2500_nm": 21}, "ground_state": {"method": "r²SCAN", "program": "dft", "energy_above_hull_meV_per_atom": 5, "magnetic_order": "none"}, "notes_on_the_results": {"notes": ["The free electrons' plasma energy is 4.72 eV (4.9 across c and 4.3 along c). The plasmon is given for light polarised across c, where the crystal conducts best. With the transitions between bands, the lowest plasmon lies at 8.68 eV, where that polarisation's ε₁ rises through zero and ε₂, with the free electrons' part, is 0.55.", "Up to 8 eV, the mean ε₂ of the transitions between bands has local peaks of 12 at 1.9 eV and 4.7 at 4.7 eV. For light polarised across c, the ε₂ of the transitions between bands is already over 1 at 0.3 eV, the lowest energy that is looked at, so no onset is given. A clear window, in which it stays under 1 just above the plasmon, is looked for only where the plasmon lies under 5 eV.", "Between 0.5 and 5 eV, a small sphere of it in water absorbs with its most prominent peak at 3.69 eV, where its cross-section for each volume is 87 μm² per μm³ and ε is −2.0 + 3.5i for the polarisation that absorbs most. By 5 eV that cross-section has risen further, to 139. The sphere's plasmon needs ε₁ near −3.5 and a small ε₂."]}, "run_times": {"this_property": ["r²SCAN single point with independent-particle optics (10 atoms, 256 k-points, 128-point k-mesh for the optics, 191 bands, k·p interpolation between the k-points): 4.4 min on 4 vCPUs (Intel Xeon)."]}}